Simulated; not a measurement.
{"formula": "CoRuAlSi", "space_group": "Pmmm", "property": "band gap", "method": {"name": "HSE06, without phonons or spin–orbit coupling", "program": "dft", "known_error": "In our tests HSE06 closed several narrow gaps, of up to 0.3 eV, and an optical one of 0.75 eV. A zero can also be false where the real crystal has a lower symmetry."}, "notes": ["The remaining notes are on the crystal's structure and ground state.", "r²SCAN puts the magnetic metals Cr, Fe and Co too low in energy beside many of their compounds, so one that has been made can seem unstable, most of all where that element is among its competing phases.", "r²SCAN can give a metal moments that are too large, or that the real one lacks, and can choose the wrong order."], "caution": "The crystal's structure or ground state is in some doubt; see the notes after the results.", "values": {"band_gap_eV": 0.0, "sizes_of_the_largest_moments_within_atomic_spheres_μB": {"Co": 1.21}}, "structure": {"cell": {"a": 2.912, "b": 4.014, "c": 4.034}, "sites": [["Co", "1a", 0, 0, 0], ["Ru", "1g", 0, 0.5, 0.5], ["Al", "1f", 0.5, 0.5, 0], ["Si", "1d", 0.5, 0, 0.5]], "relaxed_in": "r²SCAN", "starting_structure": "a calculated one from the Alexandria database"}, "ground_state": {"method": "r²SCAN", "program": "dft", "energy_above_hull_meV_per_atom": 35, "band_gap_eV": 0.0, "magnetic_order": "antiferromagnetic", "kind_of_order_is_decided_in_this_method": false}, "notes_on_the_results": {"notes": ["The remaining notes are on the crystal's structure and ground state.", "The magnetic order is undecided, since the lowest states are too close to rank with confidence."]}, "run_times": {"this_property": ["HSE06 single point with band energies (8 atoms, 216 k-points, bands at 8 k-points, spin-polarised): 51 s on 16 vCPUs (AMD EPYC).", "HSE06 single point (8 atoms, 216 k-points, spin-polarised): 31 s on 16 vCPUs (AMD EPYC).", "Together these used 22 vCPU-minutes."]}}